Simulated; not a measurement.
{"formula": "K3GeSe3", "space_group": "C2/m", "property": "refractive index and optical absorption", "method": {"name": "r²SCAN+rVV10 by independent particles, moved to HSE06's gap, without excitons, local fields, phonons or spin–orbit coupling", "program": "dft", "known_error": "In our tests on 54 crystals with direct gaps over 1.2 eV, it missed the refractive index measured below the gap by 3% on average, while Abbe numbers were about a quarter too high, and absorption near the edge was often only half the measured."}, "notes": ["The onsets share the error of HSE06's gap. In our tests on 150 semiconductors to which it gave 1 to 4 eV, HSE06 missed the measured gap by 0.3 eV on average, and was up to about 1 eV too narrow in ionic ones.", "Coordinates of k are in the reciprocal axes of the conventional cell.", "The remaining notes are on the crystal's structure and ground state.", "The gap in r²SCAN+rVV10 is typically 20 to 30% too narrow, by our tests."], "caution": "The crystal's structure or ground state is in some doubt; see the notes after the results.", "structure": {"cell": {"a": 9.008, "b": 12.758, "c": 8.384, "beta": 116.49}, "sites": [["K", "4e", 0.25, 0.25, 0], ["K", "4h", 0, 0.1617, 0.5], ["K", "4i", 0.2887, 0, 0.3189], ["Ge", "4i", 0.3835, 0, 0.8483], ["Se", "4i", 0.1286, 0, 0.8673], ["Se", "8j", 0.0986, 0.3484, 0.3032]], "relaxed_in": "r²SCAN+rVV10", "starting_structure": "a calculated one from the Materials Project"}, "values": {"refractive_index_at_long_wavelengths": 2.1, "electronic_permittivity": 4.43, "refractive_index_at_589_nm": 2.24, "refractive_index_at_589_nm_by_polarisation": {"at 49° from a": 2.22, "along b": 2.24, "at 23° from c": 2.25}, "birefringence_at_long_wavelengths": 0.062, "birefringence_at_589_nm": 0.031, "abbe_number": 9.2, "onset_of_direct_absorption_at_1_per_μm_eV": 2.88, "onset_above_band_gap_eV": 0.03, "onset_of_direct_absorption_at_10_per_μm_eV": 3.24, "direct_absorption_at_589_nm_per_μm": 0, "efficiency_of_an_ideal_solar_cell_0.5_μm_thick_by_direct_absorption_percent": 5.9}, "ground_state": {"method": "r²SCAN+rVV10", "program": "dft", "energy_above_hull_meV_per_atom": 0, "magnetic_order": "none"}, "notes_on_the_results": {"notes": ["Every transition is moved up by 0.53 eV, which makes the least direct gap 2.88 eV, as in HSE06. The band gap in HSE06 is 2.85 eV, and without phonons nothing is absorbed between the two.", "The transition across r²SCAN+rVV10's least direct gap, at a point near k = (0.34, 0, 0.32), is allowed: its Kane energy 2|p|²/m is 1.60 eV, as a mean over polarisations.", "Some polarisation reaches 1 per μm at 2.88 eV, and at 3.25 eV all of them do, a spread of 0.37 eV. The first polarisation lies at 44° from c and the last at 22° from a, 85° apart.", "Up to 10 eV, the mean ε₂, smoothed, has peaks of 2.3 at 3.4 eV, 7.1 at 5.8 eV and 6.5 at 7.2 eV.", "Sunlight (AM1.5G) offers 2.8 mA/cm² above the band gap of 2.85 eV, of which a film 500 nm thick on a mirror, with no reflection at its front, absorbs 2.5. With only the radiative loss of a perfect absorber with that gap, a film's efficiency would be 5.9%.", "The remaining notes are on the crystal's structure and ground state.", "Learned potentials relaxed some other structures of this formula and put them higher, and DFT didn't calculate them, so one may still be lower."]}, "run_times": {"this_property": ["HSE06 single point with band energies (14 atoms, 3×3×3 k-mesh, bands at 8 k-points): 44 s on 16 vCPUs (AMD EPYC).", "r²SCAN+rVV10 single point with independent-particle optics, 2 runs (14 atoms, 36 k-points): 64 s (1 k-point for the optics, 27 empty bands) and 21 min (76 empty bands) on 4 vCPUs (Intel Xeon).", "Together these used 1.7 vCPU-hours."]}}